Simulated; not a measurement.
{"series": "Loss of a proton from Ge(IV) with n × malonate, at a net charge of 0", "what_changes": "the number of ligands, n", "about": "These values are gathered from the members' own records, and the series may have further members that aren't given here. A pair of members is compared in the methods that have both. The methods disagree on it if two put it in opposite orders, each by more than any stated margin, and it's otherwise too close to tell if one is within that margin. Signs are counted likewise. A percentage is null where the mean size is within the margin. Agreement between methods doesn't show that they're right.", "quantities": [{"quantity": "pKa, with 12 outer waters", "methods_and_checks": ["Single points in def2-TZVPD and SMD water, with any CCSD(T) in a local approximation (DLPNO) and near its basis limit, on B3LYP-D4's structures and vibrations of the lowest forms that a learned potential proposed, at 25 °C. Any CCSD(T) has ωB97M-V's outer waters. All methods share their arrangements, which scatter by about 6 kJ/mol a solute, so small differences between members may be chance. Against 183 pKa values of complexes and oxoacids that were measured, or follow from measured constants, ωB97M-V's values with 12 outer waters were 1.6 powers of ten off on average (26% of their mean size), with a mean error of −0.3. The other methods' average misses were: PBE0-D3(BJ) 2.2, r²SCAN-D4 2.6, CCSD(T) 2.1 (on 81). Between like-charged cases that differ only in the ion or the ligand, the 1548 changes were off by 55% of their measured mean size, and 90% of the 1221 of a power of ten or more had the right sign. Within one oxidation state, the 563 changes were off by 80% of their measured mean size, and 85% of the 362 of a power of ten or more had the right sign. The check of ωB97M-V, whose marks were 2 powers of ten, 50% and 85%, was missed. "], "members": [{"member": "n = 1", "note": "[Ge(C₃H₃O₄)(OH)₃(H₂O)] ⇌ [Ge(C₃H₂O₄)(OH)₃(H₂O)]⁻ + H⁺.", "ωB97M-V": 0.9, "PBE0-D3(BJ)": 1.9, "r²SCAN-D4": 0.3}, {"member": "n = 2", "note": "[Ge(C₃H₂O₄)₂(H₂O)₂] ⇌ [Ge(C₃H₂O₄)₂(OH)(H₂O)]⁻ + H⁺.", "ωB97M-V": 0.1, "PBE0-D3(BJ)": -0.3, "r²SCAN-D4": -0.6}], "agreement": {"margin": 0.5, "all methods": {"on_each_member's_sign": {"agree": 0, "disagree": 0, "too_close_to_tell": 2}, "on_each_pair's_order": {"agree": 1, "disagree": 0}}, "PBE0-D3(BJ) against ωB97M-V": {"on_each_member's_sign": {"agree": 1, "disagree": 0, "too_close_to_tell": 1}, "on_each_pair's_order": {"agree": 1, "disagree": 0}, "mean_difference": 0.3, "mean_absolute_difference_as_percent_of_the_mean_size": null, "mean_absolute_difference_in_changes_between_members_as_percent_of_their_mean_size": 175.0}, "r²SCAN-D4 against ωB97M-V": {"on_each_member's_sign": {"agree": 0, "disagree": 0, "too_close_to_tell": 2}, "on_each_pair's_order": {"agree": 1, "disagree": 0}, "mean_difference": -0.65, "mean_absolute_difference_as_percent_of_the_mean_size": null, "mean_absolute_difference_in_changes_between_members_as_percent_of_their_mean_size": 12.5}}}, {"quantity": "pKa, with no outer waters", "methods_and_checks": ["Single points in def2-TZVPD and SMD water, with any CCSD(T) in a local approximation (DLPNO) and near its basis limit, on B3LYP-D4's structures and vibrations of the lowest forms that a learned potential proposed, at 25 °C. Each species' form was chosen by ωB97M-V, allowing for outer waters, and so needn't be its lowest without them, or in another method. Against 184 pKa values of complexes and oxoacids that were measured, or follow from measured constants, ωB97M-V's values with no outer waters were 3.7 powers of ten off on average (61% of their mean size), with a mean error of −1.6. The other methods' average misses were: PBE0-D3(BJ) 3.7, r²SCAN-D4 3.6, LC-ωPBE-D3(BJ) 3.8, CCSD(T) 4.3 (on 98). Between like-charged cases that differ only in the ion or the ligand, the 1583 changes were off by 91% of their measured mean size, and 87% of the 1256 of a power of ten or more had the right sign. Within one oxidation state, the 564 changes were off by 118% of their measured mean size, and 85% of the 363 of a power of ten or more had the right sign. The check of ωB97M-V, whose marks were 2 powers of ten, 50% and 85%, was missed. "], "members": [{"member": "n = 1", "note": "[Ge(C₃H₃O₄)(OH)₃] + H₂O ⇌ [Ge(C₃H₂O₄)(OH)₃(H₂O)]⁻ + H⁺.", "ωB97M-V": 2.0, "PBE0-D3(BJ)": 5.4, "r²SCAN-D4": 2.1, "LC-ωPBE-D3(BJ)": 5.8, "CCSD(T)": 8.0}, {"member": "n = 2", "note": "[Ge(C₃H₂O₄)₂(H₂O)₂] ⇌ [Ge(C₃H₂O₄)₂(OH)(H₂O)]⁻ + H⁺.", "ωB97M-V": -6.7, "PBE0-D3(BJ)": -4.0, "r²SCAN-D4": -5.2, "LC-ωPBE-D3(BJ)": -4.0}], "agreement": {"margin": 0.5, "all methods": {"on_each_member's_sign": {"agree": 2, "disagree": 0}, "on_each_pair's_order": {"agree": 1, "disagree": 0}}, "PBE0-D3(BJ) against ωB97M-V": {"on_each_member's_sign": {"agree": 2, "disagree": 0}, "on_each_pair's_order": {"agree": 1, "disagree": 0}, "mean_difference": 3.05, "mean_absolute_difference_as_percent_of_the_mean_size": 70.1, "mean_absolute_difference_in_changes_between_members_as_percent_of_their_mean_size": 8.0}, "r²SCAN-D4 against ωB97M-V": {"on_each_member's_sign": {"agree": 2, "disagree": 0}, "on_each_pair's_order": {"agree": 1, "disagree": 0}, "mean_difference": 0.8, "mean_absolute_difference_as_percent_of_the_mean_size": 18.4, "mean_absolute_difference_in_changes_between_members_as_percent_of_their_mean_size": 16.1}, "LC-ωPBE-D3(BJ) against ωB97M-V": {"on_each_member's_sign": {"agree": 2, "disagree": 0}, "on_each_pair's_order": {"agree": 1, "disagree": 0}, "mean_difference": 3.25, "mean_absolute_difference_as_percent_of_the_mean_size": 74.7, "mean_absolute_difference_in_changes_between_members_as_percent_of_their_mean_size": 12.6}}}]}